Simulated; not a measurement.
{"formula": "CuZn2SbSe4", "space_group": "I-42m", "property": "band gap under pressure", "method": {"name": "r²SCAN+rVV10, from cells of slightly less and more volume with the shape and atoms relaxed, at 0 K", "program": "dft", "known_error": "In our tests of r²SCAN on nine mostly stiff crystals without moments, the gap's dE/d ln V was on average 1.0 eV from the measured one and its dE/dP 7 meV per GPa, though a soft crystal's error per GPa can be many times that."}, "notes": ["The slopes leave out spin–orbit coupling, which can change them.", "The remaining notes are on the crystal's structure and ground state.", "r²SCAN+rVV10 puts Cu's and Ag's filled d levels too high, so such a compound's gap is typically 0.6 to 1.1 eV too narrow, and can close."], "caution": "Some of these results are doubtful; see the notes after them.", "values": {"gap_slope_with_pressure_meV_per_GPa": -31.2, "gap_slope_with_log_volume_eV": 1.92, "least_direct_gap_slope_with_log_volume_eV": 0.03, "hydrostatic_bulk_modulus_GPa": 61.5}, "structure": {"cell": {"a": 5.808, "c": 11.644}, "sites": [["Cu", "2a", 0, 0, 0], ["Zn", "4d", 0, 0.5, 0.25], ["Sb", "2b", 0, 0, 0.5], ["Se", "8i", 0.2212, 0.2212, 0.1343]], "relaxed_in": "r²SCAN+rVV10", "starting_structure": "a calculated one from the Alexandria database"}, "ground_state": {"method": "r²SCAN+rVV10", "program": "dft", "energy_above_hull_meV_per_atom": 135, "band_gap_eV": 0.6, "band_gap_with_spin_orbit_eV": 0.5, "magnetic_order": "none"}, "notes_on_the_results": {"notes": ["With 2% less and more volume (steps of 0.02 in ln V), and the shape and atoms relaxed, the pressure changes by +1.29 and −1.17 GPa, which is a bulk modulus of 61.5 GPa. Each 1% of volume changes a by 0.33% and c by 0.34%.", "The r²SCAN+rVV10 gap changes by −39 meV when squeezed and by +38 meV when stretched, so dE/d ln V is 1.92 eV and dE/dP is −31.2 meV per GPa.", "The least direct gap changes by −1 meV when squeezed and by 0 meV when stretched, so its dE/d ln V is 0.03 eV and its dE/dP is −0.5 meV per GPa.", "In this method a strain lowers the structure's energy, so it is mechanically unstable, and these results are for it with its symmetry kept.", "A slope of under 1 eV in the volume is within the method's error, so even its sign is unsure."]}, "run_times": {"this_property": ["r²SCAN+rVV10 relaxation in a fixed cell, 5 runs (8 atoms, 200 k-points): from 7 s (1 step) to 13 s (3 steps) on 16 vCPUs (AMD EPYC), summing to 51 s.", "r²SCAN+rVV10 single point with band energies, 3 runs (8 atoms, 147 k-points, bands at 40 k-points): 16 to 18 s each on 4 vCPUs (AMD EPYC), summing to 51 s.", "Together these used 17 vCPU-minutes."]}}